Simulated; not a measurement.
{"fragment": "SiCl3N(C(CH3)(NCH3))(CH3)", "formula": "SiC4H9N2Cl3", "face": "NiSi₂(111)", "about": "Part of a network of reactions for the thermal atomic layer deposition of NiSi2 on itself. The slab was cut from the crystal at rev-vdW-DF2's lattice (a = 5.437 Å), and is 10.9 Å thick, with its lowest 50% of atoms held and Si outermost. In rev-vdW-DF2 it had the lowest surface energy of 18 endings of 9 low-index faces that aren't polar, each in its smallest cell, at chemical potentials midway between those of the film's equilibria with its two neighbouring solids. In rev-vdW-DF2's tests of this slab with Cl, CO and an adatom, a finer k-mesh than the energies' moved an energy of adsorption by up to 0.02 eV (2.5%), a wider cell (where the site was the same) by 0.009 eV (1.1%), and more held layers by 0.01 eV (1.2%), where the percentages are of those energies' mean size.", "method": "Plane-wave PAW DFT. rev-vdW-DF2 made the structures and vibrations, from starts that learned potentials proposed, and r²SCAN+rVV10, optB88-vdW and RPBE are single points on those structures. optB88-vdW is close kin to rev-vdW-DF2, so their agreement shows little, and RPBE has no dispersion, so it binds large fragments too weakly. A star marks what is adsorbed. Each fragment is alone in its cell on a clean face, where a film that grows is crowded and rough. Energies are electronic, with no zero-point energy unless they say so. The slab is Ni48Si96, with its lowest 72 atoms held, in a cell of 1.54 nm² by 30 Å, with a dipole correction. Its k-mesh is 2×2 shifted for structures and 2×2 shifted for energies, which are extrapolated from a Gaussian smearing of 0.2 eV. Each energy had a search for lower electronic states. rev-vdW-DF2's also tested for a magnet, and the other methods have spin only where it found one. Free molecules and solids were relaxed in rev-vdW-DF2 too, in cells and meshes of their own, and each method has one cutoff for them and the slab. Atoms count as bonded within 1.22 times the sum of their covalent radii plus 0.1 Å, and hollows of different stacking aren't told apart. Wavenumbers are with the slab held still, so by the reduced mass the stretch of a bond to one of its atoms is too low, by up to about half where that atom is much the lighter.", "search": "The learned potential PET-MAD relaxed 112 starts, which were made by bringing the free molecule down onto the face, so a form that lies behind a barrier isn't among them. It then tried 96 changes to the lowest. Another learned potential relaxed 144 more starts. DFT relaxed 4 of the proposed structures.", "known_errors": ["Against 9 binding energies of H, O and small molecules on Ru, Rh and Ir, derived from measurements, the mean absolute error was 0.33 eV (29% of the mean size) in rev-vdW-DF2, 0.49 (43%) in r²SCAN+rVV10, 0.33 (29%) in optB88-vdW and 0.29 (25%) in RPBE. In rev-vdW-DF2, all of them were too strong. RPBE's error is mostly that of NH₃ and two alkanes, which it binds too weakly or not at all. In rev-vdW-DF2, 7 differences between them of over 0.2 eV (0.61 on average) were 25% off, and 100% had the right sign. So rev-vdW-DF2 missed our pass mark (0.2 eV and 25%, with differences under 50% off and 85% right in sign). Trends between faces are barely tested. No measured case had a halogen, a precursor or a large ligand, or was on Mo or a compound.", "A random 75 early fragments were searched again, about three times as hard and from another seed. In rev-vdW-DF2 that found a state over 0.1 eV lower (3% of a mean formation energy) in 6 of them, by at most 0.8 eV. The larger ones among them had had about 50 to 65 starts on PET-MAD, where later ones have 112."], "in_rev-vdW-DF2": {"bonded": "N to 1 Si", "bonds_to_the_slab_Å": {"N5–Si(s)": [1.96]}, "own_bonds_Å": {"C1–N5": 1.48, "N5–C6": 1.34, "C6–C7": 1.5, "C6–N11": 1.36, "N11–C12": 1.48, "N11–Si16": 1.77, "Si16–Cl17": 2.03, "Si16–Cl18": 2.03, "Si16–Cl19": 2.05}, "bader_charge_e": -0.14, "bader_charges_e": {"C1": 0.3, "N5": -1.31, "C6": 0.99, "C7": 0.01, "N11": -1.46, "C12": 0.28, "Si16": 2.92, "Cl17": -0.74, "Cl18": -0.73, "Cl19": -0.73}, "work_function_eV": {"clean": 4.74, "with_it": 3.71}, "largest_move_of_a_slab_atom_Å": 0.17, "wavenumbers_cm-1": "21 35 37 54 66 74 98 108 131 137 158 167 183 195 213 222 234 267 314 360 366 397 480 507 578 588 606 680 860 946 997 1031 1053 1083 1086 1120 1173 1338 1351 1362 1395 1405 1409 1419 1428 1444 1446 1484 2923 2933 2944 2995 3007 3007 3013 3053 3058", "poses_and_their_eV_above_it_on_the_structures_mesh": [["N to 1 Si", 0.0], ["N to 1 Si", 0.07]], "structure_Å": "C1 0.00 0.00 2.59; H2 -0.73 0.63 2.07; H3 1.00 0.42 2.39; H4 -0.22 0.03 3.67; N5 -0.17 -1.38 2.10; C6 0.39 -2.33 2.86; C7 1.64 -2.04 3.63; H8 2.28 -1.34 3.08; H9 1.39 -1.59 4.61; H10 2.22 -2.94 3.83; N11 -0.24 -3.52 3.02; C12 -1.70 -3.58 2.74; H13 -2.20 -4.12 3.55; H14 -2.08 -2.56 2.68; H15 -1.91 -4.10 1.80; Si16 0.45 -4.96 3.77; Cl17 2.29 -5.43 3.06; Cl18 -0.80 -6.54 3.47; Cl19 0.56 -4.62 5.79; Si(s) -0.45 -1.55 0.17"}, "run_times": ["a search for a fragment's poses with the learned potential PET-MAD (163 atoms): 1,992 s on 16 vCPUs (AMD EPYC).", "relaxations with a learned potential, and not DFT (163 atoms): 38 s on one shared H100.", "rev-vdW-DF2 relaxation of a slab, 5 runs (144 to 163 atoms): 56 to 2,063 s each on 16 vCPUs (AMD EPYC, Intel Xeon).", "rev-vdW-DF2 single point on a slab, with a search for lower electronic states, 3 runs (144 to 163 atoms): 43 to 686 s each on 16 vCPUs (AMD EPYC).", "r²SCAN+rVV10 single point on a slab, with a search for lower electronic states, 2 runs (144 to 163 atoms): 229 to 337 s each on 16 vCPUs (AMD EPYC, Intel Xeon).", "optB88-vdW single point on a slab, with a search for lower electronic states, 2 runs (144 to 163 atoms): 49 to 73 s each on 16 vCPUs (AMD EPYC).", "RPBE single point on a slab, with a search for lower electronic states, 2 runs (144 to 163 atoms): 35 to 113 s each on 16 vCPUs (AMD EPYC, Intel Xeon).", "rev-vdW-DF2 force constants of an adsorbate by finite differences in the DFT code, 4 runs (163 atoms): 914 to 2,026 s each on 16 vCPUs (AMD EPYC, Intel Xeon)."]}